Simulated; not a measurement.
{"formula": "Ba4MnSn3O12", "space_group": "Im-3m", "property": "lattice thermal conductivity", "of": {"temperature_K": 600}, "method": {"name": "the phonons' Boltzmann equation with three-phonon, four-phonon and isotope scattering but none by spins, and wave-like tunnelling between branches, on forces from r²SCAN+U", "program": "The DFT code, phono3py 4.13 and FourPhonon 1.3, with our own scripts for the force constants", "known_error": "In our test of r²SCAN near 300 K on 7 crystals with such strongly damped phonons, it was typically a factor of 1.4 from the measured value, and mostly too low. None of those was a metal or a magnet, or held hydrogen."}, "notes": ["The crystal is taken as perfectly ordered, and any mixing of its elements on one kind of site, as in a solid solution, would usually lower the conductivity, and greatly if their masses differ widely.", "The conductivity is a mean over directions, for the perfect lattice as it is at 0 K, whether or not that survives to this temperature.", "The force constants were fitted to the forces in 34 randomly displaced supercells, with Born charges found by perturbation theory with PBEsol+U, on the crystal as relaxed in that, with a U of 3.9 eV on Mn.", "The forces are those of the ferromagnetic state that was calculated, at 0 K. Heat that the spins carry is left out, and so is their scattering of phonons. That scattering would lower the lattice's part, above all where the spins are disordered. In our test at 300 K, MnF₂, MnO and MnTe, and NiO and Fe₂O₃ with a U, came out at 0.7 to 1.4 times their measured conductivities, but Cr₂O₃ at 3.4 times.", "The strongest bonds set the cubic forces' share, which says little of a loosely held atom.", "The carriers' medians are weighted by the heat that each mode carries, and that of the free path needn't be the product of the other two. These medians follow whichever modes still carry the heat, so more scattering can raise them.", "Branches are counted from the lowest at each wavevector.", "The phonons' mesh has 343 wavevectors, and a listed mode's share of the heat is that of all its equivalent wavevectors together. The modes nearest Γ also stand for the longer waves that the mesh misses, so their shares, and those of the lowest frequencies, depend on the mesh.", "Tunnelling between branches is in the conductivity, and is left out of the shares of the heat and of the medians.", "This cell is nearly made up of copies of a smaller one, whose branches it folds together, so tunnelling's share isn't settled. In our test, on structures that a learned potential relaxed and with its forces, practically pure MgO, Si and AlN in cells of 16 to 64 atoms got 11 to 25% less conductivity than in their own cells, and up to 22% of it counted as tunnelling, against under 1%.", "The heat capacity and the diffusivity too are the vibrations' alone.", "Wavevectors q are in the reciprocal axes of the conventional cell.", "The values leave out spin–orbit coupling.", "The remaining notes are on the crystal's structure and ground state.", "In our tests on oxides, the gap in r²SCAN with a U missed measured ones by 0.5 eV on average, and was about as often too wide as too narrow.", "r²SCAN+U can choose the wrong magnetic order, or give one to a crystal that really has none."], "caution": "Some of these results are doubtful; see the notes after them.", "structure": {"cell": {"a": 8.154}, "sites": [["Ba", "8c", 0.25, 0.25, 0.25], ["Mn", "2a", 0, 0, 0], ["Sn", "6b", 0, 0.5, 0.5], ["O", "12d", 0.25, 0, 0.5], ["O", "12e", 0.2413, 0, 0]], "relaxed_in": "r²SCAN+U (U = 1.7 eV on Mn)", "starting_structure": "a calculated one from the Alexandria database"}, "values": {"conductivity_W_per_m_K": 3.2, "isotopically_pure_conductivity_W_per_m_K": 3.3, "conductivity_in_100_nm_grains_W_per_m_K": 2.7, "frequency_below_which_heat_is_carried_in_100_nm_grains_cm-1": {"50%": 81, "90%": 266}, "percent_of_heat_by_the_lowest_three_branches_in_100_nm_grains": 54, "lattice_thermal_diffusivity_mm2_per_s": 1.1, "isochoric_heat_capacity_MJ_per_m3_K": 2.9, "heat_carriers": {"median_free_path_nm": 14, "median_speed_km_per_s": 3.2, "median_lifetime_ps": 5.0, "percent_of_heat_capacity_that_carries_half_the_heat": 0.71}, "frequency_below_which_heat_is_carried_cm-1": {"50%": 66, "90%": 230}, "percent_of_heat_by_frequency_cm-1": {"0 to 50": 19, "50 to 100": 46, "100 to 150": 6, "150 to 200": 15, "200 to 250": 6, "250 to 300": 2, "300 to 350": 2, "350 to 400": 1, "over 400": 4}, "percent_of_heat_by_branch": {"1": 20, "2": 22, "3": 22, "4": 2, "5": 0, "6": 1, "7 to 60": 34}, "modes_that_carry_the_most_heat": [{"branch": 3, "at": "q = (1/7, 1/7, 0)", "equivalent_wavevectors": 12, "frequency_cm-1": 53, "speed_km_per_s": 6.1, "lifetime_ps": 12, "percent_of_heat": 17.5}, {"branch": 2, "at": "q = (1/7, 1/7, 0)", "equivalent_wavevectors": 12, "frequency_cm-1": 32, "speed_km_per_s": 3.7, "lifetime_ps": 14, "percent_of_heat": 7.3}, {"branch": 1, "at": "q = (1/7, 1/7, 0)", "equivalent_wavevectors": 12, "frequency_cm-1": 31, "speed_km_per_s": 3.5, "lifetime_ps": 13, "percent_of_heat": 6.1}, {"branch": 2, "at": "q = (2/7, 1/7, 1/7)", "equivalent_wavevectors": 24, "frequency_cm-1": 53, "speed_km_per_s": 3.3, "lifetime_ps": 7.3, "percent_of_heat": 4.4}, {"branch": 1, "at": "q = (2/7, 1/7, 1/7)", "equivalent_wavevectors": 24, "frequency_cm-1": 51, "speed_km_per_s": 3.1, "lifetime_ps": 6.7, "percent_of_heat": 3.7}, {"branch": 1, "at": "q = (2/7, 0, 0)", "equivalent_wavevectors": 6, "frequency_cm-1": 44, "speed_km_per_s": 3.5, "lifetime_ps": 14, "percent_of_heat": 2.8}, {"branch": 2, "at": "q = (2/7, 0, 0)", "equivalent_wavevectors": 6, "frequency_cm-1": 44, "speed_km_per_s": 3.5, "lifetime_ps": 14, "percent_of_heat": 2.8}, {"branch": 3, "at": "q = (2/7, 0, 0)", "equivalent_wavevectors": 6, "frequency_cm-1": 71, "speed_km_per_s": 5.4, "lifetime_ps": 5.7, "percent_of_heat": 2.7}], "heat_capacity_weighted_anharmonic_linewidth_percent_of_frequency": 5.0, "cubic_forces_at_classical_thermal_displacements_percent_of_harmonic": 22, "four_phonon_percent_of_heat_carrying_phonons_scattering": 14, "tunnelling_percent_of_conductivity": null}, "ground_state": {"method": "r²SCAN+U", "program": "dft", "energy_above_hull_meV_per_atom": 41, "magnetic_order": "ferromagnetic", "kind_of_order_is_decided_in_this_method": false}, "notes_on_the_results": {"notes": ["The conductivity would be 14% higher without four-phonon scattering, and unchanged in the relaxation-time approximation.", "Our own correction for the longest sound waves, which phono3py's mesh samples poorly, gives 13% of the conductivity.", "The grains' walls are taken to scatter every phonon. The conductivity in grains includes 0.69 W/(m K) of tunnelling, which was calculated again with the walls' scattering added to the modes' widths.", "Tunnelling isn't calculated again for the mean values without four-phonon scattering and with one isotope of each element, but is held at 0.69 W/(m K).", "By the fitted force constants, the lowest optical mode at Γ is 85 cm⁻¹, with 100% of its kinetic energy on Ba; and the lowest mode of the waves that double the cell, at N, is 83 cm⁻¹, moving the atoms mostly across the wavevector, with 83% of its kinetic energy on Ba. A mode can be low because its atoms are heavy, so these shares needn't show which atom is held most loosely.", "At 600 K its phonons are strongly damped. Heat then also shifts their frequencies, which is left out, and can change the value by a third or more.", "A separate calculation of its harmonic spectrum, by frozen waves, found no imaginary mode at its own wavevectors.", "The remaining notes are on the crystal's structure and ground state.", "The magnetic order is undecided, since the lowest states are too close to rank with confidence. The spins lie 7.1 Å or more apart and hardly couple, so they would be paramagnetic at all but the lowest temperatures.", "The gap depends on the order: in r²SCAN+U and on the same k-points, another state, with opposed spins and no net moment, has a gap that is 0.14 eV wider."]}, "run_times": {"this_property": ["Drawing of randomly displaced supercells: 1 s on 4 vCPUs (AMD EPYC).", "r²SCAN+U single point, 38 runs (spin-polarised): from 21 s (60 atoms, 9 k-points) to 1.9 min (100 atoms, 16 k-points) on 16 vCPUs (AMD EPYC), summing to 28 min.", "PBEsol+U single point, 2 runs (20 atoms, spin-polarised): 13 s (32 k-points) and 24 s (6×6×6 k-mesh) on 4 vCPUs (AMD EPYC).", "PBEsol+U relaxation (20 atoms, 32 k-points, spin-polarised, 5 steps): 25 s on 4 vCPUs (AMD EPYC).", "PBEsol+U single point with band energies (20 atoms, 6×6×6 k-mesh, bands at 20 k-points, spin-polarised): 10 s on 16 vCPUs (AMD EPYC).", "PBEsol+U single point with band energies (20 atoms, 6×6×6 k-mesh, bands at 16 k-points, spin-polarised): 29 s on 4 vCPUs (AMD EPYC).", "PBEsol+U DFPT permittivity and Born charges with their ground state (20 atoms, 5×5×5 k-mesh, further k-points of its own for the field's response, spin-polarised): 37 s on 16 vCPUs (AMD EPYC).", "phono3py and FourPhonon, phonon Boltzmann transport with three-phonon scattering and randomly sampled four-phonon processes, after a fit of force constants to given forces (20 atoms, 343 three-phonon q-points): 92 s on 16 vCPUs (AMD EPYC).", "Together these used 8.2 vCPU-hours."]}}